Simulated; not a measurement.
{"material": "amorphous SiO₂/largely crystalline HfO₂ with an oxide layer of 75% Sc and 25% P", "family": "dipole layers between amorphous silica and largely crystalline hafnia", "design": {"dopant": "P", "codopant": "Sc", "share": 75}, "added_cations_1e14_per_cm2": {"P": 1.81, "Sc": 5.44}, "method": "Learned potentials made this structure. NEP89 quenched the two films, and PET-MAD relaxed them, and then, with every mass set to 25 u, melted the middle of the stack at 5000 K, held it at 3200 K for 4.5 ps, cooled it to 1400 K in 9 ps and then to 100 K, and relaxed it. r²SCAN at 500 eV (PAW, Γ point, dipole correction) then relaxed it for up to 12 steps, towards 0.12 eV/Å. Atoms tagged 0 stayed where the potentials put them, and those tagged 2 moved as one body. The undoped stacks' and crystalline oxides' values were calculated beforehand in the DFT code, with the same PAW files. A threshold shift is the vacuum step of a blank, which is the same stack with a layer of HfO₂, less this stack's. In trials with P alone, no chain of bonds joined the silica to the hafnia in 3 of 16 cells. The shift of such a cell is that of two separate faces with the oxide between them, and not of a bonded gate stack.", "check_against_measurements": "This method missed its check: for six elements, differences between mean shifts were 0.32 V off, where 0.25 was allowed and predicting no change gives 0.44. That supports a large change's direction, and not its size. The other quantities are unchecked. No measured shift was compared for P. Measured with Sc alone, in other stacks: −0.05 V for a whole film of its oxide, with fixed charge taken out (Adachi et al., ECS Transactions 11(4), 157, 2007).", "limits": "There is no silicon channel, gate metal or fixed charge, and the layer was put at the interface by hand. The potentials have no explicit long-range electrostatics. PET-MAD's energies favour large dipoles more than r²SCAN's do, so it probably exaggerates differences between layers. The slab's free faces can set its gap. The melt's height is fixed by an assumed volume for each oxide, which the added thickness mostly repeats.", "note": "This is one small glass. Its step scatters from glass to glass by 0.6 to 1.2 V, depending on the layer, so only the mean of many is a prediction. A state's shares are as the DFT code divides it among the atoms, and another division would give other shares.", "zero_of_the_shifts": "The blank only adds HfO₂ to HfO₂, which should shift nothing, yet its vacuum step lies 0.26 ± 0.05 V from that of the stack with no layer, for an unknown cause. So the zero of these shifts is unsure by about that much, and those from the blank were mostly more negative than the measured ones. This layer's mean shift is negative from the blank and positive from the stack with no layer, so the calculation doesn't show which way it moves a threshold.", "threshold_shift_of_all_cells_V": {"mean": -0.219, "standard_error": 0.077, "cells": 128, "mean_from_the_stack_with_no_layer": 0.046}, "r2SCAN": {"vacuum_step_hafnia_less_silica_eV": -1.196, "slab_gap_eV": 4.346, "highest_filled_state_shares": {"Si": 0.01, "O": 0.94, "Hf": 0.02, "Sc": 0.02, "P": 0.0}, "lowest_empty_state_shares": {"Si": 0.02, "O": 0.21, "Hf": 0.0, "Sc": 0.77, "P": 0.0}, "threshold_shift_V": -0.669, "largest_force_left_eV_per_angstrom": 0.12, "dopants": {"P": {"effective_coordination_number": 3.98, "oxygen_bond_angstrom": 1.544, "share_of_its_oxygens_on_Si": 0.38, "share_of_its_oxygens_on_Hf": 0.5}, "Sc": {"effective_coordination_number": 4.61, "oxygen_bond_angstrom": 2.042, "share_of_its_oxygens_on_Si": 0.56, "share_of_its_oxygens_on_Hf": 0.44}}, "Si_O_Si_bridges": 40, "oxygens_on_one_Si": 16, "O_O_bonds": 0}, "structure_from_the_learned_potentials": {"cell_angstrom": [10.5, 10.5, 29.0], "elements": "Si O O O O Si O Si O O O O O O O O Si O O O O Si Si O Si Si Si Si O O O O O O O O O Si O O O Si Si O O O Si O Si Si Si Si O O Si O O O O O O O Si Si O O Si Si O Si O O O O O O O Hf O O O O O O Hf Hf Hf Hf Hf Hf Hf O O Hf Hf Hf Hf Hf Hf Hf Hf Hf Hf O O O O O Hf O O O Hf O O Hf O O O O O O O O O O O O O Hf O O Hf O O O O O Hf O O O O O O O O O Sc P O Sc O O Sc Sc P Sc O O O O O Sc O O", "tags": "0000011001100101111111111000100010000001101111100111010010010100111111102211121211121211122221211111122122122111212211122212221222112222111221121111111111111111111111", "positions_angstrom": [[9.438, 1.567, 7.252], [3.667, 6.087, 7.411], [10.252, 8.343, 5.631], [7.912, 2.169, 7.404], [0.241, 3.894, 8.533], [0.727, 9.484, 10.705], [4.47, 4.45, 11.867], [0.986, 3.529, 7.159], [6.335, 0.138, 7.166], [5.381, 7.75, 14.473], [7.209, 10.469, 10.846], [3.45, 8.221, 8.934], [4.907, 9.695, 5.274], [0.523, 2.461, 11.02], [9.073, 8.654, 8.13], [10.137, 4.884, 10.979], [10.45, 9.257, 13.367], [6.034, 2.222, 11.578], [1.746, 5.738, 9.765], [3.469, 6.749, 12.638], [3.317, 1.428, 15.587], [7.752, 9.167, 11.629], [5.584, 3.423, 12.513], [3.368, 6.241, 15.015], [0.2, 5.254, 9.491], [6.342, 1.71, 7.521], [2.511, 9.424, 8.344], [1.383, 8.343, 5.834], [10.043, 0.082, 10.791], [2.467, 2.821, 7.282], [5.47, 8.047, 7.214], [5.261, 2.635, 6.705], [6.867, 4.128, 13.197], [9.355, 0.16, 6.471], [1.267, 4.969, 6.485], [10.402, 2.577, 6.396], [9.43, 6.233, 8.871], [3.481, 10.419, 5.686], [10.253, 1.352, 8.645], [1.866, 10.06, 9.686], [5.046, 6.43, 9.524], [2.72, 5.62, 6.164], [3.736, 7.524, 14.05], [3.853, 5.948, 17.706], [6.064, 1.75, 9.122], [5.383, 10.271, 14.736], [0.15, 3.724, 11.99], [7.583, 8.795, 5.886], [6.082, 9.27, 6.351], [6.944, 1.517, 10.458], [4.417, 2.523, 15.323], [9.218, 7.732, 9.424], [2.229, 6.995, 5.401], [8.43, 2.164, 10.36], [9.071, 9.065, 6.542], [2.196, 9.582, 5.116], [8.755, 4.138, 15.171], [1.453, 8.596, 7.44], [3.56, 4.339, 5.498], [7.998, 8.026, 10.488], [3.37, 10.364, 7.326], [0.119, 8.113, 10.133], [4.518, 7.212, 8.223], [3.714, 2.834, 6.185], [7.585, 1.852, 14.203], [3.691, 3.183, 18.231], [8.167, 3.361, 13.916], [3.153, 5.325, 16.386], [4.593, 2.821, 13.706], [9.94, 1.583, 10.207], [1.444, 4.178, 12.88], [3.457, 1.497, 5.255], [0.211, 9.785, 21.858], [3.716, 2.011, 22.066], [5.312, 5.834, 19.896], [2.139, 0.611, 19.724], [3.812, 4.027, 15.622], [7.214, 0.539, 23.447], [5.383, 3.369, 20.21], [7.21, 9.785, 21.86], [0.213, 8.375, 18.671], [9.127, 5.922, 19.761], [0.188, 1.145, 18.382], [5.462, 6.946, 23.878], [7.186, 4.803, 19.73], [3.714, 0.537, 23.445], [8.841, 2.083, 18.521], [7.183, 9.946, 19.734], [2.043, 7.546, 18.408], [1.962, 8.376, 22.342], [8.963, 3.129, 22.362], [8.961, 4.503, 23.831], [1.964, 1.689, 23.882], [8.774, 7.443, 18.443], [5.463, 8.376, 22.342], [0.279, 10.098, 19.76], [2.19, 1.679, 17.86], [5.483, 2.093, 18.555], [7.218, 0.789, 15.806], [3.64, 4.606, 19.705], [3.833, 9.955, 19.704], [7.212, 5.796, 23.457], [3.712, 5.796, 23.456], [5.468, 8.598, 20.18], [8.962, 6.945, 23.877], [5.461, 9.75, 23.809], [9.81, 9.236, 16.415], [1.96, 4.503, 23.831], [5.464, 3.128, 22.363], [1.608, 5.15, 16.616], [10.04, 3.797, 18.099], [8.999, 9.106, 12.635], [0.212, 5.795, 23.455], [0.036, 7.927, 14.396], [3.711, 4.536, 21.877], [0.214, 0.539, 23.445], [7.151, 3.337, 18.372], [7.083, 0.793, 18.001], [8.911, 1.565, 16.477], [0.212, 4.537, 21.876], [5.462, 4.504, 23.831], [7.213, 4.538, 21.876], [2.171, 8.618, 20.17], [0.213, 2.014, 22.067], [8.966, 9.748, 23.81], [1.961, 6.945, 23.875], [7.15, 8.645, 18.167], [3.713, 7.259, 22.06], [0.212, 7.259, 22.058], [8.963, 8.375, 22.342], [8.962, 3.353, 20.277], [4.087, 0.626, 17.945], [1.965, 3.128, 22.362], [8.964, 1.688, 23.884], [7.212, 7.259, 22.059], [7.215, 2.014, 22.068], [1.907, 3.434, 20.214], [1.809, 10.392, 16.938], [0.195, 4.598, 19.809], [5.466, 1.688, 23.884], [1.964, 9.75, 23.81], [1.854, 5.864, 19.478], [8.89, 0.594, 19.925], [3.708, 9.784, 21.857], [1.059, 2.464, 16.306], [8.782, 8.596, 20.209], [7.178, 6.144, 18.2], [3.049, 8.872, 14.454], [10.438, 4.107, 16.209], [6.205, 9.059, 14.232], [1.133, 9.134, 12.231], [3.51, 6.034, 10.657], [7.475, 9.249, 15.052], [5.726, 2.204, 16.225], [3.19, 4.663, 13.485], [0.15, 0.641, 16.0], [10.496, 7.95, 15.969], [3.489, 9.977, 16.073], [9.403, 3.244, 12.873], [1.456, 7.806, 16.436], [5.504, 0.683, 20.039], [6.471, 8.958, 12.699], [0.092, 0.129, 14.135], [5.526, 7.294, 18.542], [9.688, 6.778, 16.587], [3.805, 8.567, 18.046]]}, "structure_after_r2SCAN": {"cell_angstrom": [10.5, 10.5, 29.0], "elements": "Si O O O O Si O Si O O O O O O O O Si O O O O Si Si O Si Si Si Si O O O O O O O O O Si O O O Si Si O O O Si O Si Si Si Si O O Si O O O O O O O Si Si O O Si Si O Si O O O O O O O Hf O O O O O O Hf Hf Hf Hf Hf Hf Hf O O Hf Hf Hf Hf Hf Hf Hf Hf Hf Hf O O O O O Hf O O O Hf O O Hf O O O O O O O O O O O O O Hf O O Hf O O O O O Hf O O O O O O O O O Sc P O Sc O O Sc Sc P Sc O O O O O Sc O O", "tags": "0000011001100101111111111000100010000001101111100111010010010100111111102211121211121211122221211111122122122111212211122212221222112222111221121111111111111111111111", "positions_angstrom": [[9.438, 1.567, 7.252], [3.667, 6.087, 7.411], [10.252, 8.343, 5.631], [7.912, 2.169, 7.404], [0.241, 3.894, 8.533], [0.669, 9.468, 10.705], [4.298, 4.407, 11.737], [0.986, 3.529, 7.159], [6.335, 0.138, 7.166], [5.154, 7.709, 14.402], [7.031, 10.411, 10.766], [3.45, 8.221, 8.934], [4.907, 9.695, 5.274], [0.394, 2.433, 11.048], [9.073, 8.654, 8.13], [10.047, 4.863, 10.96], [10.238, 9.3, 13.331], [5.892, 2.163, 11.558], [1.702, 5.724, 9.768], [3.302, 6.68, 12.622], [2.949, 1.247, 15.167], [7.579, 9.116, 11.556], [5.409, 3.41, 12.418], [3.176, 6.138, 15.0], [0.162, 5.242, 9.496], [6.342, 1.71, 7.521], [2.511, 9.424, 8.344], [1.383, 8.343, 5.834], [9.96, 0.039, 10.731], [2.467, 2.821, 7.282], [5.47, 8.047, 7.214], [5.261, 2.635, 6.705], [6.688, 4.169, 13.048], [9.355, 0.16, 6.471], [1.267, 4.969, 6.485], [10.402, 2.577, 6.396], [9.43, 6.233, 8.871], [3.481, 10.419, 5.686], [10.253, 1.352, 8.645], [1.84, 10.022, 9.7], [5.042, 6.425, 9.52], [2.72, 5.62, 6.164], [3.518, 7.446, 14.048], [3.433, 5.789, 17.666], [5.996, 1.772, 9.097], [5.118, 10.244, 14.492], [-0.014, 3.699, 11.996], [7.583, 8.795, 5.886], [6.082, 9.27, 6.351], [6.831, 1.48, 10.446], [4.001, 2.399, 15.169], [9.186, 7.721, 9.42], [2.229, 6.995, 5.401], [8.33, 2.093, 10.351], [9.071, 9.065, 6.542], [2.196, 9.582, 5.116], [8.46, 4.156, 15.109], [1.453, 8.596, 7.44], [3.56, 4.339, 5.498], [7.923, 7.986, 10.433], [3.37, 10.364, 7.326], [0.077, 8.086, 10.15], [4.518, 7.212, 8.223], [3.714, 2.834, 6.185], [7.285, 1.897, 14.129], [3.263, 3.088, 18.167], [7.924, 3.381, 13.835], [2.762, 5.204, 16.313], [4.407, 2.897, 13.642], [9.853, 1.547, 10.197], [1.252, 4.144, 12.917], [3.457, 1.497, 5.255], [-0.284, 9.574, 21.78], [3.22, 1.8, 21.988], [4.848, 5.667, 19.854], [1.63, 0.377, 19.768], [3.303, 3.855, 15.543], [6.719, 0.328, 23.369], [4.916, 3.185, 20.141], [6.715, 9.573, 21.782], [-0.264, 8.186, 18.609], [8.647, 5.765, 19.687], [-0.298, 1.014, 18.395], [4.967, 6.734, 23.8], [6.715, 4.64, 19.665], [3.218, 0.326, 23.367], [8.371, 1.945, 18.462], [6.697, 9.784, 19.653], [1.578, 7.363, 18.32], [1.467, 8.165, 22.264], [8.468, 2.918, 22.284], [8.466, 4.292, 23.753], [1.468, 1.478, 23.804], [8.283, 7.28, 18.354], [4.967, 8.164, 22.264], [-0.255, 9.902, 19.699], [1.698, 1.635, 18.071], [5.028, 1.942, 18.468], [6.857, 0.774, 15.682], [3.188, 4.461, 19.644], [3.346, 9.768, 19.644], [6.716, 5.584, 23.379], [3.216, 5.585, 23.378], [4.978, 8.42, 20.116], [8.466, 6.733, 23.799], [4.966, 9.539, 23.731], [9.434, 9.294, 16.363], [1.465, 4.292, 23.753], [4.968, 2.916, 22.285], [1.199, 5.2, 16.537], [9.58, 3.692, 18.039], [8.806, 9.189, 12.57], [-0.283, 5.584, 23.377], [-0.324, 7.969, 14.349], [3.215, 4.324, 21.799], [-0.282, 0.328, 23.367], [6.681, 3.203, 18.294], [6.646, 0.657, 17.89], [8.524, 1.565, 16.413], [-0.284, 4.326, 21.798], [4.967, 4.292, 23.753], [6.718, 4.326, 21.798], [1.699, 8.384, 20.098], [-0.283, 1.802, 21.989], [8.47, 9.537, 23.732], [1.466, 6.734, 23.798], [6.663, 8.485, 18.088], [3.217, 7.048, 21.982], [-0.284, 7.047, 21.981], [8.467, 8.163, 22.264], [8.479, 3.187, 20.204], [3.568, 0.555, 17.911], [1.469, 2.916, 22.284], [8.468, 1.476, 23.806], [6.717, 7.047, 21.981], [6.719, 1.802, 21.99], [1.416, 3.179, 20.057], [1.398, 10.411, 16.939], [-0.286, 4.46, 19.748], [4.97, 1.477, 23.806], [1.468, 9.539, 23.732], [1.389, 5.669, 19.418], [8.379, 0.429, 19.867], [3.212, 9.573, 21.779], [0.765, 2.433, 16.411], [8.303, 8.428, 20.123], [6.697, 5.98, 18.138], [2.758, 8.737, 14.477], [10.105, 4.023, 16.18], [5.959, 9.021, 14.104], [0.979, 9.151, 12.259], [3.473, 6.022, 10.615], [7.2, 9.237, 14.961], [5.261, 2.068, 16.142], [3.02, 4.638, 13.403], [-0.188, 0.659, 15.976], [10.075, 7.991, 15.916], [3.035, 9.976, 16.023], [9.213, 3.237, 12.857], [1.023, 7.806, 16.392], [5.032, 0.505, 19.943], [6.288, 8.823, 12.587], [-0.117, 0.168, 14.103], [5.045, 7.132, 18.477], [9.208, 6.832, 16.476], [3.329, 8.423, 17.999]]}, "run_times": ["melt and quench of 2 cells with the learned potential PET-MAD, 64 runs (166 atoms): 2,189 to 5,757 s each on 4 vCPUs (AMD EPYC, Intel Xeon).", "r²SCAN relaxation, 128 runs (166 atoms): 149 to 872 s each on 16 vCPUs (AMD EPYC, Intel Xeon).", "HSE06 single point, 4 runs (166 atoms): 520 to 951 s each on 16 vCPUs (AMD EPYC, Intel Xeon)."]}